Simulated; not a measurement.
{"material": "amorphous Si₆₁B₂₈Al₁₁ oxide", "nominal_atomic_percent": {"Al": 3.92, "B": 9.98, "O": 64.35, "Si": 21.75}, "how_its_cells_were_made": "The learned potential PET-MAD-S 1.6 cooled 6 melts of about 101 atoms (starting temperature 4300 to 4500 K) at 120 K/ps, with its pressure corrected to DFT's, to 45% of their starting temperature, and then to 300 K in a few ps. VASP, in r²SCAN+rVV10 without spin, then relaxed each glass's atoms and volume at 0 K. Springs kept the hot anions from pairing. So fast a quench leaves more disorder than a real glass has, and the composition may really crystallise or unmix.", "cell": "Number 5 of 6. One cell's values scatter about the glass's.", "atoms_in_the_cell": {"Al": 4, "B": 10, "O": 65, "Si": 22}, "structure": {"method": "A learned potential's quench, last relaxed in r²SCAN+rVV10 by our DFT code.", "cubic_cell_side_angstrom": 11.385, "positions_angstrom": {"Al": [[3.76, 8.25, 5.35], [6.07, 7.17, 9.27], [7.17, 2.37, 7.25], [7.22, 6.91, 6.2]], "B": [[8.91, 10.0, 5.84], [4.92, 4.26, 3.4], [10.09, 3.19, 7.45], [10.33, 8.22, 7.03], [9.7, 5.73, 6.96], [11.15, 2.44, 2.21], [2.75, 6.35, 3.59], [11.13, 9.42, 1.93], [7.54, 8.68, 8.76], [10.81, 0.32, 1.32]], "O": [[10.88, 2.36, 8.15], [8.47, 1.47, 4.4], [1.47, 1.47, 9.72], [2.0, 2.76, 5.21], [6.23, 5.46, 9.39], [6.45, 2.88, 8.98], [6.94, 2.36, 0.12], [0.46, 10.47, 9.88], [8.9, 4.1, 0.15], [4.21, 4.04, 8.26], [7.26, 8.26, 9.99], [6.24, 9.69, 3.09], [2.02, 5.19, 3.91], [2.57, 4.95, 6.49], [1.81, 7.13, 11.38], [6.32, 3.25, 6.12], [2.65, 6.14, 8.84], [3.75, 6.77, 4.37], [8.48, 5.73, 6.45], [4.28, 6.26, 0.63], [11.22, 3.45, 10.49], [3.67, 8.79, 0.91], [10.96, 3.67, 1.69], [11.17, 8.18, 1.37], [11.1, 9.07, 7.75], [7.24, 7.66, 4.65], [7.89, 2.96, 2.4], [5.25, 9.14, 5.44], [9.39, 8.74, 6.17], [2.79, 11.03, 11.17], [10.27, 4.51, 7.39], [4.35, 4.14, 2.19], [10.87, 5.84, 0.23], [10.47, 6.86, 7.2], [5.78, 5.86, 6.24], [10.95, 1.87, 5.26], [4.52, 7.85, 9.31], [6.23, 0.28, 9.75], [7.75, 10.15, 5.18], [3.32, 7.79, 6.92], [6.56, 4.83, 0.99], [0.44, 9.71, 3.06], [2.52, 9.2, 4.61], [8.37, 1.2, 9.35], [0.84, 2.26, 3.0], [9.63, 11.16, 6.15], [10.26, 1.38, 2.01], [8.99, 2.48, 6.77], [1.51, 0.21, 4.57], [4.68, 3.9, 10.85], [5.05, 11.05, 1.21], [2.43, 6.94, 2.41], [7.0, 0.66, 7.22], [7.71, 0.24, 1.96], [2.75, 10.75, 2.42], [0.51, 0.67, 0.58], [4.22, 4.02, 4.66], [6.03, 1.1, 3.34], [2.06, 8.7, 9.01], [7.06, 7.8, 7.77], [1.64, 3.77, 8.62], [8.06, 9.92, 8.44], [10.37, 10.42, 1.37], [6.16, 4.62, 3.79], [11.11, 7.96, 10.1]], "Si": [[4.95, 4.81, 0.79], [6.18, 11.12, 2.37], [5.76, 4.54, 5.41], [10.51, 4.29, 0.28], [6.59, 9.12, 4.59], [6.98, 1.69, 10.09], [0.2, 7.27, 0.1], [5.35, 4.15, 9.37], [0.5, 9.02, 9.16], [7.61, 1.49, 3.04], [1.35, 0.17, 10.67], [2.75, 4.76, 8.07], [3.57, 10.4, 1.08], [3.17, 7.66, 8.48], [1.84, 10.26, 3.68], [2.58, 4.24, 5.07], [9.5, 1.29, 5.6], [7.61, 3.61, 0.96], [3.07, 7.3, 0.98], [0.62, 2.76, 9.28], [1.0, 1.71, 4.51], [7.43, 11.37, 8.6]]}}, "density": {"method": "The volume that VASP's r²SCAN+rVV10 gave after the learned potential's quench.", "known_error": "It was 4% from the measured density (root mean square) in 45 oxide glasses and dense films.", "g_per_cm3": 2.11}, "thermal_conductivity": {"method": "Calculated by the harmonic theory of Allen and Feldman, in r²SCAN+rVV10 without spin, by our plane-wave PAW DFT code. That relaxed the cell's atoms again at its volume, to 0.003 eV/Å, and found its force constants by perturbation theory, at 500 eV and Γ. They were interpolated to 4×4×4 wavevectors, with the long-ranged forces of the Born charges. A mode's diffusivity sums its couplings to the others by the heat flux, and we gave that sum's delta function a Gaussian's standard deviation of 1.6 meV, which is four spacings of the lower half of the modes. The modes have Bose–Einstein statistics, and the structure is frozen at every temperature. Anharmonicity, the long free paths of sound waves, any electrons' heat and a film's interfaces are left out.", "known_error": "It usually reads low, and it failed its check on films. For about 55 bulk oxide glasses at room temperature, it gave a median 0.8 of the measured value, and 0.65 to 1.1 for eight in ten. About a quarter of those were measured as diffusivities, which we multiplied by our own heat capacities. For 19 oxide and nitride films the median was 0.8 too, but that range was 0.5 to 1.6, and it predicted the changes between one laboratory's films no better than assuming none. In–Zn and In–Ga–Zn oxides read 0.45 to 0.75, and no oxide of Hf or Zr could be checked. Other temperatures are nearly unchecked, and the cold values can be much lower still, as Si₃N₄'s was at 100 K.", "at_300_k_w_per_m_k": 0.872, "along_x_y_and_z_at_300_k_w_per_m_k": [0.741, 1.13, 0.749], "by_temperature_w_per_m_k": {"100 K": 0.451, "150 K": 0.612, "200 K": 0.725, "250 K": 0.809, "300 K": 0.872, "400 K": 0.962, "500 K": 1.02, "600 K": 1.06}}, "dielectric_response": {"method": "Perturbation theory in r²SCAN+rVV10 by our DFT code, on a shifted 2×2×2 mesh, with the ions' part from the harmonic modes at Γ. One soft mode can dominate that part in a cell.", "known_error": "These weren't themselves checked against measurements. In 356 oxide cells both constants were a median 2% above those of a method in VASP, whose static constant erred by about 25% against measured oxides. That one was 1.6 to 1.8 times too high for five of nine films with much La or Zr, and only 0.4 to 0.6 of the four highest measured constants, those of Nb₂O₅, SrTa₂O₆, LaLuO₃ and a bismuth borate.", "electronic_dielectric_constant": 2.14, "static_dielectric_constant": 3.87, "mean_born_charges_e": {"Al": 2.63, "B": 2.15, "O": -1.57, "Si": 3.18}}, "run_times": ["r²SCAN+rVV10 relaxation, perturbation theory with a field and Allen–Feldman sums in our DFT code (101 atoms): 453 s on 16 vCPUs (AMD EPYC)."]}